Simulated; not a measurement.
{"formula": "LaAuOS", "space_group": "P2_1", "property": "relaxed structure and formation energy", "method": {"name": "r²SCAN", "program": "dft", "known_error": "On compounds other than oxides and halides in our tests, it missed measured formation enthalpies by 0.06 eV per atom and volumes by 1.6% on average. Its competing phases and elements may have used any of our builds. Put on one zero, their energies agreed within 0.13 meV per atom in nine of ten, but about one magnetic run in fifty ended in another state."}, "notes": ["A learned potential took the relaxation's first steps, and DFT finished it. No distortion of lower symmetry was looked for, except any that an order of spins or orbitals brings, so the crystal may be unstable against one.", "The values with spin–orbit coupling rest on a further run, with no atom moved. All the others leave it out.", "The hull is built from a list of measured and predicted phases of these elements, in the same method. Most of those were relaxed by a learned potential and then loosely by DFT, which in a few left the potential's cell as it was.", "In our tests the cohesive energies of 22 transition metals missed by 0.4 eV per atom on average, and a compound carries its elements' errors in proportion.", "A label such as La1 counts that element's sites, in the structure's order.", "In our tests on compounds of Rh, Ir, Pd, Pt or Au with oxygen or a halogen, the gap in r²SCAN was typically 30 to 50% narrower than HSE06's, which may itself be too wide."], "values": {"formation_energy_eV_per_atom": -2.124, "energy_above_hull_meV_per_atom": 87, "cohesive_energy_eV_per_atom": 5.41, "band_gap_eV": 2.47, "gap_is_direct": false, "least_direct_gap_eV": 2.73, "density_g_per_cm3": 6.58, "volume_Å3_per_atom": 24.24, "magnetic_order": "none", "formation_energy_with_spin_orbit_eV_per_atom": -2.117, "band_gap_with_spin_orbit_eV": 2.41, "least_direct_gap_with_spin_orbit_eV": 2.6, "dimensions_of_bonding": 3, "is_polar": true, "nearest_neighbours_Å": {"Au–S": 2.29, "La–O": 2.37}, "neighbours": {"La1 and La2": "4 O at 2.37 to 2.43 Å, 2 S at 3.00 to 3.03 Å and 1 Au at 3.32 to 3.33 Å", "Au1": "2 S at 2.29 Å (174° apart)", "Au2": "2 S at 2.31 and 2.35 Å (178° apart), 1 Au at 3.19 Å and 2 La at 3.32 and 3.33 Å", "O1 and O2": "4 La at 2.37 to 2.43 Å", "S1 and S2": "2 Au at 2.29 to 2.35 Å (88 to 93° apart) and 2 La at 3.00 to 3.03 Å"}, "shortest_distances_of_other_pairs_Å": {"La–La": 3.77}, "lowest_mixture_of_other_formulas": [{"formula": "La2O2S", "space_group": "P-3m1", "share_of_atoms": 0.625, "formation_energy_eV_per_atom": -3.46, "structure_is_from": "the Materials Project"}, {"formula": "Au2S", "space_group": "Pn-3m", "share_of_atoms": 0.375, "formation_energy_eV_per_atom": -0.112, "structure_is_from": "the Materials Project"}], "energy_above_that_mixture_meV_per_atom": 80}, "structure": {"cell": {"a": 5.921, "b": 5.921, "c": 11.137, "beta": 96.64}, "sites": [["La", "2a", 0.0203, -0.0028, 0.1068], ["La", "2a", 0.4769, 0, 0.8933], ["Au", "2a", 0.1994, 0.3157, 0.4915], ["Au", "2a", 0.5, 0.0612, 0.2907], ["O", "2a", 0.2496, 0.7458, 0.0003], ["O", "2a", 0.2498, 0.2458, 0.997], ["S", "2a", 0.2159, 0.3399, 0.2877], ["S", "2a", 0.2206, 0.2874, 0.6978]], "relaxed_in": "r²SCAN", "before_relaxation": {"source": "a calculated one from the Open Quantum Materials Database", "space_group": "P2_1", "cell": {"a": 5.908, "b": 5.906, "c": 11.176, "beta": 92.19}, "sites": [["La", "2a", 0.0065, 0, 0.1061], ["La", "2a", 0.4926, 0.001, 0.8942], ["Au", "2a", 0.196, 0.2759, 0.4969], ["Au", "2a", 0.4977, 0.0232, 0.2874], ["O", "2a", 0.2487, 0.7495, 0.0001], ["O", "2a", 0.251, 0.2495, 0.9988], ["S", "2a", 0.2139, 0.3027, 0.2916], ["S", "2a", 0.2197, 0.2459, 0.7027]]}}, "notes_on_the_results": {"notes": ["Through its 4 O and 2 S, each La shares edges with 6 La, and corners with 2 La (La–O–La 121°). That count leaves out Au.", "The formation energy is relative to double hcp La, fcc Au, O₂ molecules and orthorhombic S₈.", "The crystal lies 87 meV per atom above another structure of this formula, one from OQMD in space group Cmme. That structure has a formation energy of −2.212 eV per atom and 19.5 Å³ per atom, and is listed with 16 atoms in its primitive cell. On its own mesh of k-points, that structure's gap is 1.3 eV in r²SCAN.", "No moments survive from a start with parallel spins.", "The band gap is indirect, from the zone-boundary point k = (0.5, 0.5, 0) to Γ. The least direct gap lies at the zone-boundary point k = (0, 0, 0.5). Here k is in the reciprocal axes of the conventional cell."]}, "run_times": {"relaxation_and_ground_state": ["The learned potential PET-MAD, first guess at the structure, which DFT may not use (16 atoms): 16 s on 4 vCPUs (AMD EPYC).", "r²SCAN single point, 2 runs (16 atoms): 14 s (18 k-points) and 35 s (24 k-points, spin-polarised) on 4 vCPUs (AMD EPYC).", "r²SCAN single point (16 atoms, 120 k-points): 16 s on 16 vCPUs (AMD EPYC).", "r²SCAN relaxation (16 atoms, 24 k-points, 12 steps): 30 s on 16 vCPUs (AMD EPYC).", "r²SCAN single point with band energies (16 atoms, 24 k-points, bands at 73 k-points): 23 s on 16 vCPUs (AMD EPYC).", "r²SCAN single point with band energies (16 atoms, 24 k-points, bands at 26 k-points): 41 s on 4 vCPUs (AMD EPYC).", "r²SCAN+SOC single point with band energies (16 atoms, 18 k-points, bands at 13 k-points): 32 s on 16 vCPUs (AMD EPYC).", "Together these used 34 vCPU-minutes."]}}